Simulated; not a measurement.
{"formula": "Be2TeSe", "space_group": "I-42d", "property": "thermal expansion", "method": {"name": "the quasi-harmonic approximation to first order (Grüneisen's relation), by finite displacements in r²SCAN", "program": "The DFT code for the forces and stresses, with our own scripts for the phonons and their sums", "known_error": "In our test of r²SCAN on 31 insulators without moments, mostly simple and all bonded in three dimensions, the mean coefficient near 300 K was typically 9% from the measured one, and nine in ten were within 20%, while the seven whose axes were compared, all uniaxial, were typically 1 × 10⁻⁶/K off along an axis and 4 at worst, which a crystal that expands more may exceed."}, "notes": ["The phonons are frozen waves at 3 special wavevectors, in supercells of up to 32 atoms, with the crystal pulled and pushed by up to 0.8%.", "The modes and the stiffness are kept as at 0 K, so above 300 K a real crystal's coefficient usually rises further than these do.", "The full quasi-harmonic approximation, which lets the crystal soften as it swells and here, as a simplification, takes each frequency as a straight line in the strain, tends to overshoot in insulators.", "The listed modes are at the volume of 0 K, and their Grüneisen parameters are for pressure from all sides. A single mode's is less sure than a group's, above all at a low frequency.", "Left out are defects, melting and other changes of phase, and any anharmonicity beyond the modes' shift with strain.", "A mean coefficient is over the directions, and at one temperature unless a range is named. The bulk moduli are Reuss's bound. Those at 0 and 300 K are the static lattice's at those temperatures' volumes, so they have only the softening that comes from swelling. The modes are grouped by frequency, and their Grüneisen parameters are weighted by heat capacity. Those, the thermal pressures and any compliances are at the volume of 0 K with zero-point motion, and the mean coefficient is the thermal pressure over three times the modulus there.", "Wavevectors q are in the reciprocal axes of the conventional cell.", "The values leave out spin–orbit coupling.", "The remaining notes are on the crystal's structure and ground state.", "The gap in r²SCAN is typically 20 to 30% too narrow, by our tests.", "With spin–orbit coupling a gap in r²SCAN is usually too narrow, so it needn't be nearer the real one than the gap without."], "values": {"mean_linear_expansion_at_300_K_1e-6_per_K": 8.1, "expansion_by_axis_at_300_K_1e-6_per_K": {"a": 7.8, "b": 7.8, "c": 8.6}, "thermal_pressure_by_axis_at_300_K_MPa_per_K": {"a": 1.6, "b": 1.6, "c": 1.7}, "compliances_at_0_K_per_TPa": {"S11 + S12": 8.1, "S13": -3.08, "S33": 11.2}, "mean_linear_expansion_by_temperature_1e-6_per_K": {"100 K": 2.5, "200 K": 6.0, "300 K": 8.1, "400 K": 9.1, "500 K": 9.7, "700 K": 10.2, "1000 K": 10.5, "1300 K": 10.6}, "mean_linear_expansion_from_300_to_1000_K_1e-6_per_K": 9.9, "fully_quasi_harmonic_expansion_at_300_K_1e-6_per_K": 8.3, "mean_gruneisen_parameter_at_300_K": 0.95, "mean_frequency_by_half_of_the_modes_cm-1": {"lower": 128, "upper": 464}, "gruneisen_parameter_by_half_of_the_modes": {"lower": 0.5, "upper": 1.6}, "part_of_mean_expansion_by_half_of_the_modes_1e-6_per_K": {"lower": 2.7, "upper": 5.4}, "thermal_pressure_at_300_K_MPa_per_K": 1.6, "zero_point_swelling_percent_of_volume": 0.87, "volume_at_300_K_Å3_per_atom": 20.04, "density_at_300_K_g_per_cm3": 4.65, "static_bulk_modulus_GPa": 68, "bulk_modulus_at_0_K_GPa": 66, "bulk_modulus_at_300_K_GPa": 66, "heat_capacity_at_constant_pressure_at_300_K_J_per_K_mol_atoms": 20.6, "specific_heat_at_300_K_J_per_g_K": 0.366, "calculated_wavevectors": [{"at": "q = (1/4, 1/4, 1/2)", "percent_of_zone": 50.0, "modes_as_cm-1_and_gruneisen_parameter": [[66, 0.2], [66, 0.2], [101, 0.1], [106, 0.2], [112, 0.2], [130, 0.6], [135, 0.7], [142, 0.5], [143, 0.7], [175, 0.94], [178, 0.98], [182, 0.97], [426, 1.97], [427, 1.98], [432, 1.76], [435, 1.78], [436, 1.8], [438, 1.62], [455, 1.47], [455, 1.53], [510, 1.01], [515, 1.06], [523, 1.23], [525, 1.11]]}, {"at": "q = (1/4, 1/4, 0)", "percent_of_zone": 25.0, "modes_as_cm-1_and_gruneisen_parameter": [[56, 0.2], [74, 0.7], [101, 1.0], [107, 0.2], [109, 0.2], [121, 0.1], [124, 0.6], [138, 0.6], [160, 0.4], [170, 1.04], [182, 0.92], [189, 0.99], [423, 1.99], [426, 2.1], [431, 1.69], [434, 1.58], [444, 1.96], [453, 1.68], [457, 1.36], [458, 1.51], [497, 1.08], [497, 1.14], [519, 1.22], [520, 1.04]]}, {"at": "q = (1/4, 1/4, 1)", "percent_of_zone": 25.0, "modes_as_cm-1_and_gruneisen_parameter": [[88, 0.2], [88, 0.2], [94, 0.4], [94, 0.4], [120, 0.3], [120, 0.3], [132, 0.3], [132, 0.3], [163, 0.9], [163, 0.9], [177, 1.06], [177, 1.06], [422, 1.89], [422, 1.89], [430, 1.93], [430, 1.93], [443, 1.59], [443, 1.59], [449, 1.58], [449, 1.58], [515, 1.03], [515, 1.03], [530, 1.14], [530, 1.14]]}]}, "structure": {"cell": {"a": 5.412, "c": 10.811}, "sites": [["Be", "8d", 0.2779, 0.25, 0.125], ["Te", "4a", 0, 0, 0], ["Se", "4b", 0, 0, 0.5]], "relaxed_in": "r²SCAN", "starting_structure": "a calculated one from the Alexandria database"}, "ground_state": {"method": "r²SCAN", "program": "dft", "energy_above_hull_meV_per_atom": 28, "magnetic_order": "none"}, "notes_on_the_results": {"notes": ["As a check, a set that samples the zone more coarsely (3 special wavevectors, in supercells of up to 16 atoms) gives a mean coefficient of 8.1 × 10⁻⁶/K and a mean Grüneisen parameter of 0.95, both at 300 K. Along an axis the two sets' coefficients differ by up to 0.1 × 10⁻⁶/K. Both sets were chosen by the learned potentials PET-OMAD and PET-MAD, which give 8.3 and 8.5 × 10⁻⁶/K for the mean coefficient at 300 K, on structures that the potentials relaxed and DFT didn't.", "In the coarser set of wavevectors, the Grüneisen parameters of the groups of modes differ by up to 0.01, and their mean frequencies by up to 1%.", "No mode at these wavevectors has a negative Grüneisen parameter.", "In DFT the crystal has no imaginary mode at the wavevectors that were calculated for these numbers, near the volume that zero-point motion gives it. It is stable throughout the zone in the learned potentials PET-OMAD, PET-MAD and PET-OMat, on structures that the potentials relaxed and DFT didn't.", "A separate calculation of its harmonic spectrum, by frozen waves, found no imaginary mode at its own wavevectors."]}, "run_times": {"this_property": ["The learned potential PET-OMAD, relaxation, and quasi-harmonic phonons in supercells (8-atom unit cell): 92 s on 4 vCPUs (AMD EPYC).", "The learned potential PET-MAD, relaxation, and quasi-harmonic phonons in supercells (8-atom unit cell): 2.3 min on 4 vCPUs (AMD EPYC).", "The learned potential PET-OMat, relaxation, and quasi-harmonic phonons in supercells (8-atom unit cell): 99 s on 4 vCPUs (AMD EPYC).", "r²SCAN single point, 76 runs: from 10 s (8 atoms, 147 k-points) to 90 s (16 atoms, 60 k-points) on 4 vCPUs, summing to 54 min.", "r²SCAN single point, 124 runs: from 6 s (16 atoms, 60 k-points) to 37 s (32 atoms, 24 k-points) on 16 vCPUs, summing to 42 min.", "Together these used 15 vCPU-hours."]}}